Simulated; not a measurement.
{"guest": "In", "face": "Al₃Ti(110)", "about": "In in place of Ti, from the face inwards. That bears on whether it gathers at the face of a growing film of Al3Ti, or is buried in it. The face was cut from the crystal with a = 3.83, c = 8.61 Å, with Al outermost.", "method": "Plane-wave PAW DFT in VASP 6.6.1, with its usual datasets at 450 eV. rev-vdW-DF2 made the structures, from the proposals of the learned potential PET-MAD. RPBE, BEEF-vdW and r²SCAN+rVV10 are single points on those, with all lengths scaled to each one's own lattice. The face is an ideal one, in a small cell with no other defect, and energies are electronic unless they say otherwise. The slab is Al42Ti12, 10.8 Å thick with its lowest 18 atoms held, in a cell of 0.70 nm² by 24.3 Å. Its k-mesh is 3×3 for structures and 4×4 shifted for energies, which are extrapolated from a Gaussian smearing of 0.2 eV, and have a dipole correction. The slab's runs have no spin, and each state was tested for a magnet from one start in rev-vdW-DF2. Against rev-vdW-DF2's, lengths are +1.0% in RPBE, +0.1% in BEEF-vdW, -0.4% in r²SCAN+rVV10. The guest is counted from InH3 less 3/2 H2, in the gas, and the atom that it replaces from solid Ti, which needn't be in equilibrium with this compound.", "search": "One Ti atom was replaced in each of 2 of its planes. At each site, PET-MAD relaxed 32 starts up to 1.5 Å off the site, and DFT the lowest one or two that stayed within 2.4 Å of it and left the other atoms on theirs. Any structure in which whole planes of the film had slid was set aside, even if lower, since these values are for the unfaulted film. The guest may be lower between the atoms, on top of the face, or where a neighbour has filled the site, none of which is sought here, and nor is any barrier.", "known_errors": ["Our check against measurements, mostly quoted ones, had only lone atoms in pure metals, with no halogen and only two on a lattice site. It added the interstitials' zero-point energies. For the deepest H's energy against the enthalpy of solution in the bulk, in 14 cases (H), rev-vdW-DF2 was off by a mean 0.11 eV (24% of their mean size), and by 21% in the changes between them, which met our mark. The first figure is 42% in RPBE, 52% in BEEF-vdW and 23% in r²SCAN+rVV10. For the face's state against the deepest, beside the enthalpy of segregation, in 15 cases (C, S, Si and H), rev-vdW-DF2 was off by a mean 0.29 eV (23% of their mean size), and by 56% in the changes between them, which missed our mark. The first figure is 25% in RPBE, 25% in BEEF-vdW and 30% in r²SCAN+rVV10. Those on a lattice site were off by 0.70 eV (50%) and 0.75 eV (79%), against measurements that we had marked beforehand as weak.", "In random samples, the differences between a case's states and tops moved by a mean 0.01 eV (1% of their mean size) and at most 0.10 eV, in 174 cases, with two more k-points each way in rev-vdW-DF2. Lone atoms' formation energies then moved by a mean 0.01 eV (1% of their mean size) and at most 0.14 eV, in 171 cases. The Bader charges' grid wasn't tested.", "Our DFT code, a second code with its own datasets, differed on the energies between states and tops by a mean 0.02 eV (1% of their mean size) and at most 0.14 eV, in 122 cases, and in r²SCAN+rVV10 by a mean 0.02 eV (1% of their mean size) and at most 0.15 eV, in 122 cases. It didn't repeat the formation energies.", "On lattice sites, a larger slab moved those differences in rev-vdW-DF2 by a mean 0.11 eV (13% of their mean size) and at most 0.53 eV, in 18 cases, and the formation energies by a mean 0.09 eV (5% of their mean size) and at most 0.59 eV, in 20 cases.", "Between the atoms, a larger slab moved those differences in rev-vdW-DF2 by a mean 0.08 eV (4% of their mean size) and at most 0.37 eV, in 9 cases, and the formation energies by a mean 0.05 eV (4% of their mean size) and at most 0.20 eV, in 9 cases.", "With three times the starts, on the same potential, 1 of 119 states and 1 of 15 tops were new or over 0.05 eV lower."], "sites": [{"site_under_the_outermost_atoms_Å": 1.3, "the_guest_lies": "beside or over the vacancy, rather than in it", "formation_energy_eV": {"rev-vdW-DF2": -0.47, "RPBE": 0.0, "BEEF-vdW": -0.2, "r²SCAN+rVV10": -0.16, "range": "0.47 eV, 227% of their mean size", "signs": "too near zero to tell"}, "energy_over_that_at_4.0_Å_eV": {"rev-vdW-DF2": -0.51, "RPBE": -0.47, "BEEF-vdW": -0.53, "r²SCAN+rVV10": -0.47, "range": "0.06 eV, 12% of their mean size", "signs": "agree"}, "in_rev-vdW-DF2": {"move_off_the_site_Å": 1.4, "height_over_the_clean_face's_outermost_atoms_Å": 0.15, "nearest_neighbours_Å": {"Al": [2.81, 2.81, 2.81, 2.81, 2.96, 2.96]}, "bader_charge_e": -0.61, "largest_move_of_a_film_atom_Å": 0.35, "it_and_its_neighbours_Å": "In 0.00 0.00 0.15; Al -2.37 1.50 0.19; Al 0.10 2.81 0.19; Al -0.10 -2.81 0.19; Al 2.38 -1.49 0.19; Al -2.32 -1.23 -1.22; Al 2.33 1.23 -1.22"}}, {"site_under_the_outermost_atoms_Å": 4.0, "the_guest_lies": "in the site", "formation_energy_eV": {"rev-vdW-DF2": 0.04, "RPBE": 0.48, "BEEF-vdW": 0.32, "r²SCAN+rVV10": 0.31, "range": "0.44 eV, 153% of their mean size", "signs": "agree"}, "in_rev-vdW-DF2": {"move_off_the_site_Å": 0.44, "height_over_the_clean_face's_outermost_atoms_Å": -3.58, "nearest_neighbours_Å": {"Al": [2.81, 2.82, 2.87, 2.87, 2.87, 2.87, 3.0, 3.09, 3.14, 3.14, 3.14, 3.14]}, "bader_charge_e": -0.64, "largest_move_of_a_film_atom_Å": 0.53, "it_and_its_neighbours_Å": "In 0.00 0.00 -3.58; Al 2.47 1.30 -3.94; Al -2.47 -1.31 -3.94; Al 0.19 2.66 -2.53; Al 2.31 -1.34 -2.53; Al -0.20 -2.66 -2.53; Al -2.31 1.33 -2.53; Al 0.00 0.00 -0.58; Al -0.01 0.00 -6.68; Al 0.21 2.57 -5.38; Al 2.24 -1.27 -5.38; Al -2.25 1.26 -5.38; Al -0.22 -2.57 -5.38"}}], "doubts": ["Some of these results are doubtful; see the notes after them."], "notes_on_the_results": {"doubts": ["The state at 1.3 Å wasn't fully relaxed, and has a force of 0.03 eV/Å."]}, "run_times": ["rev-vdW-DF2 single points on a crystal at several volumes in VASP, 2 runs (2 to 4 atoms): 539 to 546 s each on 16 vCPUs (AMD EPYC).", "RPBE single points on a crystal at several volumes in VASP, 2 runs (2 to 4 atoms): 60 to 63 s each on 16 vCPUs (AMD EPYC).", "BEEF-vdW single points on a crystal at several volumes in VASP, 2 runs (2 to 4 atoms): 542 to 553 s each on 16 vCPUs (AMD EPYC).", "r²SCAN+rVV10 single points on a crystal at several volumes in VASP, 2 runs (2 to 4 atoms): 160 to 242 s each on 16 vCPUs (AMD EPYC).", "a search with the learned potential PET-MAD, 3 runs (54 atoms): 29 to 54 s each on 16 vCPUs (AMD EPYC).", "rev-vdW-DF2 relaxation of a slab in VASP, with the learned potential PET-MAD choosing the steps, 4 runs (54 atoms): 550 to 1,213 s each on 16 vCPUs (AMD EPYC).", "rev-vdW-DF2 single point on a slab in VASP, with Bader's charges by critic2, 3 runs (54 atoms): 453 to 1,061 s each on 16 vCPUs (AMD EPYC, Intel Xeon).", "RPBE, BEEF-vdW and r²SCAN+rVV10 single points on a slab in VASP, 3 runs (54 atoms): 2,364 to 3,169 s each on 16 vCPUs (AMD EPYC, Intel Xeon).", "rev-vdW-DF2 test for spin in VASP, 3 runs (54 atoms): 953 to 1,214 s each on 16 vCPUs (AMD EPYC, Intel Xeon).", "rev-vdW-DF2 relaxation of a molecule, and its single points in four functionals, in VASP, 2 runs (2 to 4 atoms): 132 to 344 s each on 16 vCPUs (AMD EPYC)."]}